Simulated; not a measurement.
{"property": "segregation of a dopant, solute or vacancy to a planar fault", "host": "Pt", "host_structure": "fcc", "fault": "intrinsic stacking fault on (1 1 1)", "guest": "Li on a site of Pt", "series": ["Guests on sites of Pt at the intrinsic stacking fault on (1 1 1) in fcc Pt"], "definition": "A segregation energy is that of the cell with the guest at a site, less that with it at the reference, 12.6 Å from the fault's middle. A negative one means that the fault binds the guest.", "method": "r²SCAN, with plane waves and PAW, in a fixed periodic cell of 132 sites, in which the faults lie 25 Å apart and the guest 9.7 Å from its images. The learned potential PET-MAD, which knows no charge, relaxed 15 starts, with the guest or its neighbours pushed off each site. r²SCAN relaxed every atom, from each ideal site, keeping each start's symmetry. The plane waves faded out smoothly about a cutoff of 570 eV, with Gaussian smearing of 0.2 eV, and energies are taken to zero width. It was relaxed on 4×4×1 k-points, and its energy is on 7×7×2. The DFT code's search for lower electronic states ran on each final structure, on the coarser mesh, and included magnetic ones. PBEsol and RPBE repeated the main sites as single points on r²SCAN's structures, at 330 and 330 eV. The structures were scaled by 0.994 for PBEsol and 1.013 for RPBE, which brings the pure host to that functional's own volume. There is no spin–orbit coupling, and no vibration or temperature. Neighbours are listed out to 3.40 Å, or to 1.22 times the nearest one's distance if that is more.", "known_errors": "No segregation energy has been checked directly. The changes that they imply in an intrinsic fault's energy missed their check against four measured alloys of Cu and Ag, with 5 to 10% of solute: all fell, as measured, but the median error was 75% (8 mJ/m²), and the three of Cu fell too far. Wider or longer cells, or denser k-meshes, moved the energies of ten substitutional solutes in nonmagnetic elemental metals by 0.005 eV (5%) on average, and at most by 0.02. Larger cells weren't tried in compounds. A search with three times the starts and no symmetry changed one of 13 cases drawn at random, none of them an interstitial, by over 0.01 eV. That was Ni in TiN, by 0.06, which can leave its site in several directions. A metal's expansion is an estimate, corrected by the finer mesh's stress and a guessed stiffness, and can differ by 0.05 Å from its relaxed structure's.", "segregation_energy_on_the_site_nearest_the_fault's_middle_eV": {"r2SCAN": 0.054, "PBEsol": 0.026, "RPBE": 0.025}, "agreement": "The methods agree on the sign. They span 0.029, or 83% of their mean size.", "lowest_site_near_the_fault": {"height_ang": -3.46, "segregation_energy_eV": {"r2SCAN": -0.046, "PBEsol": -0.046, "RPBE": -0.043}}, "sites": [{"height_ang": -1.17, "segregation_energy_eV": {"r2SCAN": 0.054, "PBEsol": 0.026, "RPBE": 0.025}, "r2SCAN": {"without_the_guest": {"stacking": "hexagonal", "neighbours_ang": "6 Pt at 2.787, 3 Pt at 2.806, 3 Pt at 2.832", "bader_charge_e": -0.01}, "neighbours_ang": "6 Pt at 2.745, 3 Pt at 2.759, 3 Pt at 2.766", "move_off_the_site_ang": 0.04, "bader_charge_e": 0.87, "segregation_on_the_coarser_mesh_eV": 0.049}}, {"height_ang": -3.46, "segregation_energy_eV": {"r2SCAN": -0.046, "PBEsol": -0.046, "RPBE": -0.043}, "r2SCAN": {"without_the_guest": {"stacking": "cubic", "neighbours_ang": "3 Pt at 2.781, 6 Pt at 2.787, 3 Pt at 2.806", "bader_charge_e": 0.01}, "neighbours_ang": "3 Pt at 2.734, 6 Pt at 2.743, 3 Pt at 2.748", "move_off_the_site_ang": 0.05, "bader_charge_e": 0.87, "segregation_on_the_coarser_mesh_eV": -0.064}}, {"height_ang": -5.73, "segregation_energy_eV": {"r2SCAN": -0.037}, "r2SCAN": {"without_the_guest": {"stacking": "cubic", "neighbours_ang": "6 Pt at 2.783, 6 Pt at 2.787", "bader_charge_e": 0.0}, "neighbours_ang": "3 Pt at 2.721, 3 Pt at 2.727, 6 Pt at 2.740", "move_off_the_site_ang": 0.0, "bader_charge_e": 0.87, "segregation_on_the_coarser_mesh_eV": -0.069}}, {"height_ang": -10.28, "segregation_energy_eV": {"r2SCAN": 0.0}, "r2SCAN": {"without_the_guest": {"stacking": "cubic", "neighbours_ang": "12 Pt at 2.787", "bader_charge_e": 0.0}, "neighbours_ang": "6 Pt at 2.730, 6 Pt at 2.742", "move_off_the_site_ang": 0.0, "bader_charge_e": 0.87, "segregation_on_the_coarser_mesh_eV": -0.005}}, {"height_ang": -12.56, "role": "the reference", "stands_at_eV": 0.0, "r2SCAN": {"without_the_guest": {"stacking": "cubic", "neighbours_ang": "12 Pt at 2.787", "bader_charge_e": 0.0}, "neighbours_ang": "6 Pt at 2.731, 6 Pt at 2.742", "move_off_the_site_ang": 0.0, "bader_charge_e": 0.87}}], "change_in_the_fault's_energy_for_each_percent_of_those_sites_mJ_per_m2": {"about": "It's an estimate for dilute guests spread at random, with no segregation. One part sums the energies on the 6 atomic planes of Pt nearest the fault, and is uncertain by about 0.7, from the reference alone. The other is from the fault's own stress, as each per cent changes the lattice by −0.084%, taken as alike along all axes.", "r2SCAN": -4.8, "its_parts": {"from_the_sites": -1.4, "from_the_lattice": -3.4}}, "relaxation_volume_at_the_reference_from_the_cell's_pressure_r2SCAN_ang3": -3.8, "clean_fault_r2SCAN": {"energy_mJ_per_m2": 336, "expansion_along_the_normal_ang": 0.08, "volume_for_each_site_ang3": 15.36}, "perfect_crystal_r2SCAN": {"space_group": "Fm-3m (225)", "unstrained_cell_to_which_the_indices_refer": {"a_ang": 3.942, "b_ang": 3.942, "c_ang": 3.942, "alpha": 90.0, "beta": 90.0, "gamma": 90.0}, "bulk_modulus_at_fixed_shape_and_sites_GPa": 271}, "structures_r2SCAN": {"about": "The atoms are those nearest the guest, in Å from it, with z along the fault's normal.", "cell_ang": [[8.361, -4.827, 0.0], [0.0, 9.655, 0.0], [0.0, 0.0, 25.116]], "at_a_height_of_-1.17_ang": ["Li 0.000 0.000 0.000", "Pt 1.367 2.380 -0.037", "Pt 2.745 -0.007 -0.037", "Pt -1.378 -2.374 -0.037", "Pt 1.378 -2.374 -0.037", "Pt -2.745 -0.007 -0.037", "Pt -1.367 2.380 -0.037", "Pt 1.392 0.804 2.242", "Pt 0.000 -1.607 2.242", "Pt -1.392 0.804 2.242", "Pt 1.369 0.791 -2.270", "Pt 0.000 -1.581 -2.270", "Pt -1.369 0.791 -2.270", "Pt -2.789 -1.610 2.275", "Pt 2.789 -1.610 2.275", "Pt 0.000 3.220 2.275", "Pt -2.800 -1.617 -2.323", "Pt 2.800 -1.617 -2.323", "Pt 0.000 3.233 -2.323", "Pt 0.000 0.000 4.544", "Pt 4.173 2.409 -0.046", "Pt 0.000 -4.819 -0.046", "Pt -4.173 2.409 -0.046", "Pt 2.778 3.217 2.276", "Pt 4.175 0.797 2.276", "Pt -1.397 -4.014 2.276", "Pt 1.397 -4.014 2.276", "Pt -4.175 0.797 2.276", "Pt -2.778 3.217 2.276", "Pt -1.391 -0.803 -4.558"], "at_the_reference": ["Li 0.000 0.000 0.000", "Pt 1.369 0.790 -2.227", "Pt -1.369 -0.790 2.227", "Pt 1.369 -0.790 2.227", "Pt 0.000 -1.581 -2.227", "Pt 0.000 1.581 2.227", "Pt -1.369 0.790 -2.227", "Pt 1.371 2.375 0.000", "Pt 2.742 0.000 0.000", "Pt -1.371 -2.375 0.000", "Pt 1.371 -2.375 0.000", "Pt -2.742 0.000 0.000", "Pt -1.371 2.375 0.000", "Pt 2.797 1.615 2.263", "Pt -2.797 -1.615 -2.263", "Pt 0.000 -3.230 2.263", "Pt 2.797 -1.615 -2.263", "Pt -2.797 1.615 2.263", "Pt 0.000 3.230 -2.263", "Pt 1.392 0.804 4.517", "Pt -1.392 -0.804 -4.517", "Pt 0.000 -1.608 4.517", "Pt 1.392 -0.804 -4.517", "Pt -1.392 0.804 4.517", "Pt 0.000 1.608 -4.517", "Pt -4.162 -0.791 2.263", "Pt 2.766 3.209 -2.263", "Pt -2.766 -3.209 2.263", "Pt 4.162 0.791 -2.263", "Pt -1.396 -3.999 -2.263"]}, "run_times": ["r²SCAN relaxation of the perfect crystal, in the DFT code (1 atoms): 16 s on 8 vCPUs (AMD EPYC).", "r²SCAN relaxation of a fault, with single points of it and of the perfect crystal, in the DFT code (11 atoms): 445 s on 16 vCPUs (AMD EPYC).", "a search of a guest's sites and forms on the learned potential PET-MAD (132 atoms): 63 s on 16 vCPUs (AMD EPYC).", "r²SCAN runs of the wide cell without a guest, in the DFT code, 2 runs (132 atoms): 68 to 540 s each on 16 vCPUs (AMD EPYC).", "r²SCAN relaxation and single point of a guest at one site, in the DFT code, 5 runs (132 atoms): 1,680 to 2,836 s each on 16 vCPUs (AMD EPYC 9755, Intel Xeon 6975P-C).", "PBEsol search for the perfect crystal's volume, in the DFT code (1 atoms): 5 s on 8 vCPUs (AMD EPYC).", "PBEsol single points on r²SCAN's structures, in the DFT code, 3 runs (132 atoms): 717 to 1,651 s each on 16 vCPUs (AMD EPYC 9755, Intel Xeon, Intel Xeon 6975P-C).", "RPBE search for the perfect crystal's volume, in the DFT code (1 atoms): 5 s on 8 vCPUs (AMD EPYC).", "RPBE single points on r²SCAN's structures, in the DFT code, 3 runs (132 atoms): 461 to 3,271 s each on 16 vCPUs (AMD EPYC 9755, Intel Xeon)."]}